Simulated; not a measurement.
{"formula": "Na3Fe(PO4)2", "space_group": "C2/c", "property": "lattice thermal conductivity", "of": {"temperature_K": 300}, "method": {"name": "the phonons' Boltzmann equation with three-phonon, four-phonon and isotope scattering but none by spins, and wave-like tunnelling between branches, on forces from r²SCAN+U", "program": "The DFT code, phono3py 4.13 and FourPhonon 1.3, with our own scripts for the force constants", "known_error": "In our test of r²SCAN near 300 K on 7 crystals with such strongly damped phonons, it was typically a factor of 1.4 from the measured value, and mostly too low. None of those was a metal or a magnet, or held hydrogen."}, "notes": ["The crystal is taken as perfectly ordered, and any mixing of its elements on one kind of site, as in a solid solution, would usually lower the conductivity, and greatly if their masses differ widely.", "The conductivity is a mean over directions, for the perfect lattice as it is at 0 K, whether or not that survives to this temperature.", "The force constants were fitted to the forces in 36 randomly displaced supercells, with Born charges found by perturbation theory with PBEsol+U, on the crystal as relaxed in that, with a U of 3.5 eV on Fe.", "The forces are those of the antiferromagnetic state that was calculated, at 0 K. Heat that the spins carry is left out, and so is their scattering of phonons. That scattering would lower the lattice's part, above all where the spins are disordered. In our test at 300 K, MnF₂, MnO and MnTe, and NiO and Fe₂O₃ with a U, came out at 0.7 to 1.4 times their measured conductivities, but Cr₂O₃ at 3.4 times.", "The strongest bonds set the cubic forces' share, which says little of a loosely held atom.", "The carriers' medians are weighted by the heat that each mode carries, and that of the free path needn't be the product of the other two. These medians follow whichever modes still carry the heat, so more scattering can raise them.", "Branches are counted from the lowest at each wavevector.", "The phonons' mesh has 210 wavevectors, and a listed mode's share of the heat is that of all its equivalent wavevectors together. The modes nearest Γ also stand for the longer waves that the mesh misses, so their shares, and those of the lowest frequencies, depend on the mesh. The four-phonon rates are sampled at random, so the lifetime and share of a mode that is scattered mostly that way can be far off.", "Tunnelling between branches is in the conductivity, and is left out of the shares of the heat and of the medians.", "An element's sites are numbered in the order in which the structure lists them.", "The heat capacity and the diffusivity too are the vibrations' alone.", "Wavevectors q are in the reciprocal axes of the conventional cell.", "The remaining notes are on the crystal's structure and ground state.", "In our tests on oxides, the gap in r²SCAN with a U missed measured ones by 0.5 eV on average, and was about as often too wide as too narrow.", "r²SCAN+U can choose the wrong magnetic order, or give one to a crystal that really has none."], "caution": "Some of these results are doubtful; see the notes after them.", "structure": {"cell": {"a": 9.087, "b": 5.032, "c": 13.806, "beta": 91.54}, "sites": [["Na", "4e", 0, 0.0514, 0.25], ["Na", "8f", 0.1694, 0.4554, 0.633], ["Fe", "4a", 0, 0, 0], ["P", "8f", 0.1692, 0.4782, 0.8865], ["O", "8f", 0.0759, 0.2185, 0.8839], ["O", "8f", 0.1105, 0.3298, 0.4634], ["O", "8f", 0.1669, 0.3851, 0.2888], ["O", "8f", 0.1698, 0.1029, 0.0858]], "relaxed_in": "r²SCAN+U (U = 2.5 eV on Fe)", "starting_structure": "a calculated one from the Materials Project"}, "values": {"conductivity_W_per_m_K": 1.9, "conductivity_by_axis_W_per_m_K": {"a": 2.1, "b": 1.9, "c": 1.6}, "principal_conductivities_W_per_m_K": [1.6, 1.9, 2.2], "isotopically_pure_conductivity_W_per_m_K": 1.9, "conductivity_in_100_nm_grains_W_per_m_K": 1.7, "conductivity_by_axis_within_one_100_nm_grain_W_per_m_K": {"a": 1.9, "b": 1.8, "c": 1.5}, "frequency_below_which_heat_is_carried_in_100_nm_grains_cm-1": {"50%": 78, "90%": 297}, "percent_of_heat_by_the_lowest_three_branches_in_100_nm_grains": 44, "lattice_thermal_diffusivity_mm2_per_s": 0.73, "isochoric_heat_capacity_MJ_per_m3_K": 2.6, "heat_carriers": {"median_free_path_nm": 4.9, "median_speed_km_per_s": 2.9, "median_lifetime_ps": 1.6, "percent_of_heat_capacity_that_carries_half_the_heat": 1.1}, "frequency_below_which_heat_is_carried_cm-1": {"50%": 69, "90%": 279}, "percent_of_heat_by_frequency_cm-1": {"0 to 50": 34, "50 to 100": 29, "100 to 150": 11, "150 to 200": 8, "200 to 250": 6, "250 to 300": 3, "300 to 350": 3, "350 to 400": 1, "400 to 450": 1, "over 450": 4}, "percent_of_heat_by_branch": {"1": 17, "2": 21, "3": 11, "4": 10, "5": 5, "6": 2, "7 to 84": 34}, "modes_that_carry_the_most_heat": [{"branch": 2, "at": "q = (0, 0, 1/3)", "equivalent_wavevectors": 2, "frequency_cm-1": 30, "speed_km_per_s": 3.6, "lifetime_ps": 17, "percent_of_heat": 4.4}, {"branch": 3, "at": "q = (1/5, 0, 0)", "equivalent_wavevectors": 2, "frequency_cm-1": 53, "speed_km_per_s": 6.9, "lifetime_ps": 6.0, "percent_of_heat": 4.3}, {"branch": 2, "at": "q = (0, 1/7, 0)", "equivalent_wavevectors": 2, "frequency_cm-1": 39, "speed_km_per_s": 4.0, "lifetime_ps": 8.9, "percent_of_heat": 3.2}, {"branch": 4, "at": "q = (0, 0, 1/3)", "equivalent_wavevectors": 2, "frequency_cm-1": 49, "speed_km_per_s": 5.6, "lifetime_ps": 4.6, "percent_of_heat": 2.8}, {"branch": 1, "at": "q = (1/5, 0, 0)", "equivalent_wavevectors": 2, "frequency_cm-1": 22, "speed_km_per_s": 3.0, "lifetime_ps": 17, "percent_of_heat": 2.4}, {"branch": 1, "at": "q = (0, 0, 1/3)", "equivalent_wavevectors": 2, "frequency_cm-1": 25, "speed_km_per_s": 3.6, "lifetime_ps": 8.6, "percent_of_heat": 2.2}, {"branch": 2, "at": "q = (1/5, 0, −1/3)", "equivalent_wavevectors": 2, "frequency_cm-1": 43, "speed_km_per_s": 3.9, "lifetime_ps": 9.0, "percent_of_heat": 2.1}, {"branch": 1, "at": "q = (1/5, 1/7, 0)", "equivalent_wavevectors": 4, "frequency_cm-1": 41, "speed_km_per_s": 3.4, "lifetime_ps": 5.3, "percent_of_heat": 2.1}], "heat_capacity_weighted_anharmonic_linewidth_percent_of_frequency": 4.1, "cubic_forces_at_classical_thermal_displacements_percent_of_harmonic": 14, "four_phonon_percent_of_heat_carrying_phonons_scattering": 25, "tunnelling_percent_of_conductivity": 35}, "ground_state": {"method": "r²SCAN+U", "program": "dft", "energy_above_hull_meV_per_atom": 0, "magnetic_order": "antiferromagnetic"}, "notes_on_the_results": {"notes": ["The direction of the lowest principal value lies 21° from c.", "The conductivity would be 26% higher without four-phonon scattering, and unchanged in the relaxation-time approximation.", "Our own correction for the longest sound waves, which phono3py's mesh samples poorly, gives 10% of the conductivity.", "The grains' walls are taken to scatter every phonon. The conductivity in grains includes 0.67 W/(m K) of tunnelling, which was calculated again with the walls' scattering added to the modes' widths. The values by axis within one grain include tunnelling.", "Tunnelling isn't calculated again for the mean values without four-phonon scattering and with one isotope of each element, but is held at 0.67 W/(m K).", "By the fitted force constants, the lowest optical mode at Γ is 59 cm⁻¹, moving the atoms mostly along a, with 45% of its kinetic energy on O (17% on O4 and 14% on O2), 25% on Fe, 19% on P and 10% on Na (10% on Na2); and the lowest mode of the waves that double the cell, at the zone-boundary point q = (1, 0, 0), is 28 cm⁻¹, with 57% of its kinetic energy on Na (46% on Na1 and 11% on Na2) and 32% on O (19% on O3). Under 40 cm⁻¹ the fit can be off by tens of cm⁻¹, and can hide a weak instability. A mode can be low because its atoms are heavy, so these shares needn't show which atom is held most loosely.", "At 300 K its phonons are strongly damped. Heat then also shifts their frequencies, which is left out, and can change the value by a third or more.", "A separate calculation of its harmonic spectrum, by frozen waves, found no imaginary mode at its own wavevectors."]}, "run_times": {"this_property": ["Drawing of randomly displaced supercells: 5 s on 4 vCPUs (Intel Xeon).", "r²SCAN+U single point, 40 runs (spin-polarised): from 25 s (168 atoms, 2 k-points) to 94 s (224 atoms, 4 k-points) on 16 vCPUs (AMD EPYC), summing to 38 min.", "PBEsol+U single point, 2 runs (56 atoms, spin-polarised): 13 s (16 k-points) and 21 s (60 k-points) on 16 vCPUs (AMD EPYC).", "PBEsol+U relaxation (56 atoms, 16 k-points, spin-polarised, 5 steps): 18 s on 16 vCPUs (AMD EPYC).", "PBEsol+U single point with band energies, 2 runs (56 atoms, 60 k-points, spin-polarised): 35 s (bands at 20 k-points) and 76 s (bands at 56 k-points) on 16 vCPUs (AMD EPYC).", "PBEsol+U DFPT permittivity and Born charges with their ground state (56 atoms, 24 k-points, further k-points of its own for the field's response, spin-polarised): 91 s on 16 vCPUs (AMD EPYC).", "phono3py and FourPhonon, phonon Boltzmann transport with three-phonon scattering and randomly sampled four-phonon processes, after a fit of force constants to given forces (28 atoms, 210 three-phonon q-points): 9.2 min on 16 vCPUs (AMD EPYC).", "Together these used 14 vCPU-hours."]}}